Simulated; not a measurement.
{"material": "NbCr₂ on InAlAs₂(110)", "family": "metallic compounds on III–V and II–VI semiconductors", "design": {"semiconductor": "InAlAs2", "face": "(110)", "contact": "NbCr2"}, "name": "NbCr₂ on InAlAs₂(110)", "semiconductor": "InAlAs2", "semiconductor_face": "(110)", "contact": "NbCr2", "contact_structure": "relaxed from COD 1524739", "contact_space_group": "Fd-3m", "spin": "none, so any magnetic order is left out", "terminating_element": null, "segregated_element": null, "method": "Periodic cells of alternating semiconductor and contact, each with two interfaces and its own orientation of the contact, which takes the strain. The learned potential PET-MAD chose each cell's endings and arrangement. Our DFT code then relaxed all but the semiconductor's middle in r²SCAN (PAW, 480 eV). A barrier joins r²SCAN's Fermi level to the bulk's HSE06 band edges through the electrostatic potential in that middle, with spin–orbit coupling in the valence edge. It and the interface energy are means of the cell's two interfaces. The interface energy is against the bulk semiconductor and the strained contact, whose strain energy is the learned potential's, at the chemical potentials given, which are in the middle of any range that is left free, and against the pure element for any added atoms. That with no reservoir has each cell at the potentials that favour it least, of those that the two crystals allow with the difference between the two mixed elements held as given. A relaxation has settled once its forces are under 0.12 eV/Å and the next step promises under 0.03 eV, or once they are under 0.35 eV/Å and two steps have gained under 0.03 eV.", "check_against_measurements": {"summary": "This method failed its comparison with measurements on such contacts. Against 47 published barriers of cleanly laid contacts on III–V crystals, nearly all pure metals and two on an antimony-covered face, it was 0.30 eV off (root mean square), and 0.19 eV too low on average. The difference between two contacts on one crystal was 0.22 eV off, which is worse than the 0.17 eV of predicting none, though the difference between two semiconductors under one metal did beat that. These compounds, the ordered alloys and interface energies are unchecked. So these values are this method's, and aren't known to be a real contact's.", "properties": {}}, "notes": ["arsenic's chemical potential is against its layers as r²SCAN relaxed them, which lie much further apart than in grey arsenic", "every interface is clean and at 0 K; the search lets the outer 3 to 4 Å of each crystal mix, which for a reactive metal can take up most or all of the contact, as that may be only 11 Å thick", "the search is short and can miss the lowest arrangement, and the barriers have no image lowering or band bending", "the k-mesh is shifted to leave out the zone's centre, so states at a band's very edge aren't sampled; a negative barrier means that the Fermi level lies in the band, and its size is rough", "VASP supplied the band edges' small steps from the k-mesh to the true extrema, and the spin–orbit shift", "the two mixed elements' chemical potentials differ as the energies of formation of InAs and AlAs do, or as nearly as the contact allows", "InAlAs₂ is an ordered crystal, which stands for the alloy with equal parts"], "caution": "Some of these results are doubtful; see the notes after them.", "electron_barrier_eV": 0.56, "hole_barrier_eV": 0.8, "hse06_band_gap_eV": 1.36, "interface_energy_J_per_m2": 0.95, "interface_energy_with_no_reservoir_J_per_m2": 1.1, "values_are": "means over the cells", "cells_without_a_result": 0, "barrier_standard_error_eV": 0.08, "barrier_standard_error_is": "from the 0.14 eV by which such a contact's cells usually scatter", "chemical_potentials_against_the_elements_eV": {"In": -0.37, "Al": -0.85, "As": -0.37, "Nb": -0.04, "Cr": -0.02}, "cells": [{"contact_face": "(110)", "contact_strains_percent": [-1.4, -1.8], "area_angstrom2": 98.1, "formula": "Al21As47Cr65In21Nb39", "electron_barrier_eV": 0.58, "hole_barrier_eV": 0.78, "interface_energy_J_per_m2": 0.99, "depth_of_the_deepest_atom_whose_bonding_differs_from_the_bulks_angstrom": 4.3, "k_mesh": [4, 2, 1], "largest_force_eV_per_angstrom": 0.071, "relaxation_settled": true, "thickest_mixed_layer_angstrom": 2.4, "contact_atoms": 104, "contact_atoms_over_3.6_angstrom_from_the_semiconductors": 65, "structure_from_the_learned_potential": {"lattice_angstrom": [[8.311, 0.0, 0.0], [0.0, 11.803, 0.0], [4.088, 2.152, 36.741]], "species": ["Cr", "Cr", "Cr", "Nb", "Cr", "Cr", "Cr", "Nb", "Nb", "Nb", "Nb", "Nb", "Cr", "Cr", "Cr", "Cr", "Cr", "Cr", "Nb", "Nb", "Nb", "Nb", "Cr", "Nb", "Nb", "Cr", "Cr", "Cr", "Cr", "Cr", "As", "As", "As", "As", "Al", "In", "As", "As", "As", "Nb", "In", "Nb", "In", "In", "As", "As", "Al", "As", "Al", "Al", "As", "As", "Al", "As", "As", "As", "As", "In", "In", "In", "In", "Al", "As", "Al", "As", "Al", "As", "Al", "As", "As", "As", "As", "As", "In", "In", "In", "In", "Al", "As", "Al", "As", "Al", "As", "Al", "As", "As", "As", "As", "As", "In", "In", "In", "In", "Al", "As", "Al", "As", "Al", "As", "Al", "As", "As", "In", "As", "In", "As", "As", "In", "In", "Al", "As", "In", "Nb", "Al", "As", "As", "As", "As", "Al", "Al", "As", "Nb", "Nb", "Cr", "Cr", "Cr", "Cr", "Nb", "Cr", "Nb", "As", "Nb", "Nb", "Cr", "Cr", "Cr", "Cr", "Cr", "Cr", "Nb", "Cr", "Nb", "Nb", "Cr", "Nb", "Cr", "Nb", "Nb", "Cr", "Cr", "Cr", "Cr", "Cr", "Cr", "Cr", "Cr", "Cr", "Nb", "Nb", "Nb", "Cr", "Cr", "Cr", "Nb", "Nb", "Nb", "Cr", "Cr", "Cr", "Cr", "Cr", "Cr", "Cr", "Cr", "Cr", "Nb", "Nb", "Nb", "Cr", "Cr", "Cr", "Nb", "Nb", "Nb", "Cr", "Cr", "Cr", "Cr", "Cr", "Cr", "Cr", "Cr", "Cr"], "cartesian_positions_angstrom": [[5.029, 7.497, -14.77], [3.654, 9.443, -14.743], [6.378, 5.494, -14.776], [2.251, 6.974, -14.791], [2.231, 11.387, -14.722], [7.77, 3.512, -14.768], [0.853, 1.546, -14.738], [7.773, 7.976, -14.759], [2.25, 4.021, -14.759], [5.013, 3.026, -14.71], [5.028, 11.891, -14.668], [7.767, 10.897, -14.668], [4.326, 5.498, -13.583], [2.958, 1.555, -13.541], [0.146, 5.509, -13.63], [7.067, 1.524, -13.528], [1.544, 9.427, -13.491], [5.737, 9.468, -13.382], [3.613, 7.922, -12.383], [3.666, 10.927, -12.273], [6.457, 7.005, -12.299], [0.907, 3.105, -12.353], [0.85, 7.477, -12.354], [0.807, 11.84, -12.207], [6.336, 3.961, -12.263], [3.612, 3.511, -12.215], [2.255, 5.46, -12.245], [7.766, 9.392, -12.156], [5.026, 1.587, -12.063], [6.45, 11.398, -12.021], [4.517, 5.574, -11.125], [2.677, 1.492, -11.119], [-0.018, 5.391, -11.186], [7.372, 1.753, -11.111], [1.746, 9.526, -10.979], [5.511, 9.092, -10.512], [2.203, 7.064, -10.31], [4.859, 11.752, -10.078], [8.044, 10.592, -9.823], [8.13, 7.878, -9.738], [5.395, 2.965, -9.361], [6.432, 5.684, -9.344], [2.372, 3.72, -9.172], [3.222, 9.467, -8.6], [6.394, 7.549, -7.546], [8.047, 3.978, -8.448], [4.189, 5.63, -7.497], [2.058, 1.399, -7.441], [-0.04, 11.875, -7.341], [4.075, 11.808, -7.28], [6.142, 1.361, -7.303], [2.15, 7.263, -7.276], [8.331, 6.041, -7.094], [8.311, 10.455, -5.194], [8.311, 4.554, -5.194], [4.156, 10.455, -5.194], [4.156, 4.554, -5.194], [6.233, 8.852, -5.194], [6.233, 2.951, -5.194], [2.078, 8.852, -5.194], [2.078, 2.951, -5.194], [8.311, 0.0, -3.117], [6.233, 7.249, -3.117], [8.311, 5.901, -3.117], [6.233, 1.348, -3.117], [4.156, 0.0, -3.117], [2.078, 7.249, -3.117], [4.156, 5.901, -3.117], [2.078, 1.348, -3.117], [8.311, 10.455, -1.039], [8.311, 4.554, -1.039], [4.156, 10.455, -1.039], [4.156, 4.554, -1.039], [6.233, 8.852, -1.039], [6.233, 2.951, -1.039], [2.078, 8.852, -1.039], [2.078, 2.951, -1.039], [8.311, 0.0, 1.039], [6.233, 7.249, 1.039], [8.311, 5.901, 1.039], [6.233, 1.348, 1.039], [4.156, 0.0, 1.039], [2.078, 7.249, 1.039], [4.156, 5.901, 1.039], [2.078, 1.348, 1.039], [8.311, 10.455, 3.117], [8.311, 4.554, 3.117], [4.156, 10.455, 3.117], [4.156, 4.554, 3.117], [6.233, 8.852, 3.117], [6.233, 2.951, 3.117], [2.078, 8.852, 3.117], [2.078, 2.951, 3.117], [8.311, 0.0, 5.194], [6.233, 7.249, 5.194], [8.311, 5.901, 5.194], [6.233, 1.348, 5.194], [4.156, 0.0, 5.194], [2.078, 7.249, 5.194], [4.156, 5.901, 5.194], [2.078, 1.348, 5.194], [8.204, 4.352, 7.18], [6.124, 9.057, 7.034], [0.007, 10.489, 7.195], [2.208, 9.107, 7.084], [4.222, 4.676, 7.298], [4.192, 10.731, 7.378], [2.134, 3.021, 7.267], [6.063, 2.789, 7.32], [4.717, 5.742, 9.538], [6.206, 7.906, 9.61], [7.722, 4.566, 9.775], [7.71, 10.314, 9.746], [5.169, 1.786, 9.662], [2.566, 1.974, 9.718], [7.809, 1.252, 9.983], [2.07, 9.212, 9.982], [2.24, 6.111, 10.071], [1.684, 11.656, 10.66], [0.076, 7.551, 10.677], [5.438, 11.298, 10.828], [6.283, 6.069, 11.918], [0.864, 2.348, 11.985], [7.732, 11.6, 12.036], [2.244, 7.707, 12.051], [3.601, 5.694, 12.06], [6.376, 1.704, 12.041], [6.289, 9.055, 12.047], [0.706, 9.642, 12.073], [3.648, 1.303, 12.055], [4.961, 3.685, 12.117], [0.852, 5.218, 12.144], [3.516, 10.087, 12.134], [4.197, 7.598, 13.206], [7.114, 3.682, 13.215], [0.072, 7.638, 13.234], [1.516, 11.631, 13.236], [2.843, 3.73, 13.301], [5.657, 11.568, 13.33], [7.756, 1.27, 14.476], [6.297, 7.618, 14.477], [4.97, 5.173, 14.516], [7.703, 10.103, 14.508], [7.7, 5.682, 14.507], [2.152, 9.13, 14.537], [2.199, 1.767, 14.513], [2.187, 6.2, 14.555], [4.98, 2.247, 14.55], [4.929, 9.58, 14.54], [0.799, 3.719, 14.554], [3.568, 11.589, 14.549], [4.256, 7.646, 15.779], [7.049, 3.713, 15.778], [1.493, 11.6, 15.756], [0.081, 7.639, 15.758], [2.876, 3.72, 15.806], [5.65, 11.59, 15.793], [3.553, 10.11, 17.017], [6.332, 6.167, 17.005], [0.795, 2.236, 17.02], [0.784, 9.621, 17.004], [3.569, 5.684, 17.015], [6.352, 1.752, 17.024], [6.334, 9.124, 17.003], [0.796, 5.192, 17.023], [3.575, 1.262, 17.028], [2.172, 7.653, 17.018], [4.962, 3.712, 17.025], [7.733, 11.589, 17.004], [0.099, 7.65, 18.25], [2.872, 3.71, 18.28], [5.647, 11.587, 18.259], [4.255, 7.648, 18.271], [7.03, 3.709, 18.284], [1.488, 11.592, 18.257], [7.721, 10.117, 19.493], [2.167, 6.163, 19.5], [4.938, 2.228, 19.526], [4.947, 9.634, 19.494], [7.718, 5.668, 19.503], [2.174, 1.739, 19.537], [2.176, 9.137, 19.491], [4.955, 5.188, 19.501], [7.732, 1.259, 19.528], [6.339, 7.649, 19.487], [0.794, 3.703, 19.529], [3.553, 11.594, 19.517], [4.248, 7.653, 20.712], [7.024, 3.7, 20.755], [1.483, 11.591, 20.777], [0.102, 7.64, 20.712], [2.869, 3.708, 20.752], [5.639, 11.595, 20.75]]}, "structure_relaxed_in_r2scan": {"lattice_angstrom": [[8.311, 0.0, 0.0], [0.0, 11.803, 0.0], [4.133, 2.137, 36.758]], "species": ["Cr", "Cr", "Cr", "Nb", "Cr", "Cr", "Cr", "Nb", "Nb", "Nb", "Nb", "Nb", "Cr", "Cr", "Cr", "Cr", "Cr", "Cr", "Nb", "Nb", "Nb", "Nb", "Cr", "Nb", "Nb", "Cr", "Cr", "Cr", "Cr", "Cr", "As", "As", "As", "As", "Al", "In", "As", "As", "As", "Nb", "In", "Nb", "In", "In", "As", "As", "Al", "As", "Al", "Al", "As", "As", "Al", "As", "As", "As", "As", "In", "In", "In", "In", "Al", "As", "Al", "As", "Al", "As", "Al", "As", "As", "As", "As", "As", "In", "In", "In", "In", "Al", "As", "Al", "As", "Al", "As", "Al", "As", "As", "As", "As", "As", "In", "In", "In", "In", "Al", "As", "Al", "As", "Al", "As", "Al", "As", "As", "In", "As", "In", "As", "As", "In", "In", "Al", "As", "In", "Nb", "Al", "As", "As", "As", "As", "Al", "Al", "As", "Nb", "Nb", "Cr", "Cr", "Cr", "Cr", "Nb", "Cr", "Nb", "As", "Nb", "Nb", "Cr", "Cr", "Cr", "Cr", "Cr", "Cr", "Nb", "Cr", "Nb", "Nb", "Cr", "Nb", "Cr", "Nb", "Nb", "Cr", "Cr", "Cr", "Cr", "Cr", "Cr", "Cr", "Cr", "Cr", "Nb", "Nb", "Nb", "Cr", "Cr", "Cr", "Nb", "Nb", "Nb", "Cr", "Cr", "Cr", "Cr", "Cr", "Cr", "Cr", "Cr", "Cr", "Nb", "Nb", "Nb", "Cr", "Cr", "Cr", "Nb", "Nb", "Nb", "Cr", "Cr", "Cr", "Cr", "Cr", "Cr", "Cr", "Cr", "Cr"], "cartesian_positions_angstrom": [[4.995, 7.491, -14.778], [3.624, 9.444, -14.762], [6.346, 5.504, -14.792], [2.203, 6.985, -14.791], [2.197, 11.393, -14.751], [7.741, 3.527, -14.788], [0.826, 1.55, -14.776], [7.744, 7.987, -14.779], [2.24, 4.041, -14.761], [4.973, 3.038, -14.7], [5.012, 11.905, -14.71], [7.732, 10.894, -14.7], [4.248, 5.504, -13.582], [2.947, 1.536, -13.56], [0.112, 5.527, -13.643], [7.041, 1.518, -13.564], [1.517, 9.432, -13.507], [5.698, 9.468, -13.413], [3.601, 7.91, -12.399], [3.635, 10.911, -12.348], [6.415, 7.002, -12.331], [0.881, 3.12, -12.439], [0.812, 7.509, -12.371], [0.772, 11.853, -12.253], [6.29, 3.972, -12.277], [3.602, 3.517, -12.153], [2.244, 5.466, -12.214], [7.719, 9.421, -12.197], [5.02, 1.594, -12.111], [6.429, 11.42, -12.095], [4.512, 5.589, -11.112], [2.658, 1.448, -11.148], [-0.028, 5.384, -11.188], [7.375, 1.794, -11.125], [1.717, 9.549, -10.963], [5.483, 9.106, -10.507], [2.136, 7.085, -10.302], [4.81, 11.778, -10.163], [8.06, 10.63, -9.869], [8.032, 7.844, -9.829], [5.394, 2.918, -9.358], [6.465, 5.614, -9.388], [2.335, 3.701, -9.285], [3.189, 9.488, -8.624], [6.384, 7.514, -7.551], [8.055, 3.926, -8.44], [4.268, 5.745, -7.412], [2.077, 1.437, -7.452], [-0.025, 11.89, -7.36], [4.06, 11.777, -7.283], [6.13, 1.323, -7.293], [2.222, 7.249, -7.251], [8.376, 6.019, -7.149], [8.311, 10.455, -5.194], [8.311, 4.554, -5.194], [4.156, 10.455, -5.194], [4.156, 4.554, -5.194], [6.233, 8.852, -5.194], [6.233, 2.951, -5.194], [2.078, 8.852, -5.194], [2.078, 2.951, -5.194], [8.311, 0.0, -3.117], [6.233, 7.249, -3.117], [8.311, 5.901, -3.117], [6.233, 1.348, -3.117], [4.156, 0.0, -3.117], [2.078, 7.249, -3.117], [4.156, 5.901, -3.117], [2.078, 1.348, -3.117], [8.311, 10.455, -1.039], [8.311, 4.554, -1.039], [4.156, 10.455, -1.039], [4.156, 4.554, -1.039], [6.233, 8.852, -1.039], [6.233, 2.951, -1.039], [2.078, 8.852, -1.039], [2.078, 2.951, -1.039], [8.311, 0.0, 1.039], [6.233, 7.249, 1.039], [8.311, 5.901, 1.039], [6.233, 1.348, 1.039], [4.156, 0.0, 1.039], [2.078, 7.249, 1.039], [4.156, 5.901, 1.039], [2.078, 1.348, 1.039], [8.311, 10.455, 3.117], [8.311, 4.554, 3.117], [4.156, 10.455, 3.117], [4.156, 4.554, 3.117], [6.233, 8.852, 3.117], [6.233, 2.951, 3.117], [2.078, 8.852, 3.117], [2.078, 2.951, 3.117], [8.311, 0.0, 5.194], [6.233, 7.249, 5.194], [8.311, 5.901, 5.194], [6.233, 1.348, 5.194], [4.156, 0.0, 5.194], [2.078, 7.249, 5.194], [4.156, 5.901, 5.194], [2.078, 1.348, 5.194], [8.194, 4.357, 7.179], [6.095, 9.053, 7.052], [-0.029, 10.485, 7.186], [2.167, 9.123, 7.04], [4.204, 4.692, 7.308], [4.154, 10.73, 7.385], [2.124, 3.017, 7.271], [6.043, 2.785, 7.329], [4.713, 5.746, 9.553], [6.203, 7.895, 9.618], [7.803, 4.557, 9.767], [7.73, 10.332, 9.776], [5.183, 1.718, 9.638], [2.574, 1.978, 9.737], [7.784, 1.261, 10.032], [2.111, 9.248, 10.006], [2.255, 6.134, 10.096], [1.688, 11.656, 10.634], [0.087, 7.574, 10.645], [5.406, 11.235, 10.796], [6.304, 6.061, 11.886], [0.895, 2.34, 12.013], [7.742, 11.571, 12.053], [2.249, 7.723, 12.071], [3.665, 5.75, 12.076], [6.363, 1.674, 12.078], [6.283, 9.032, 12.078], [0.695, 9.632, 12.07], [3.672, 1.319, 12.039], [4.995, 3.693, 12.152], [0.825, 5.232, 12.164], [3.503, 10.106, 12.169], [4.223, 7.578, 13.227], [7.145, 3.68, 13.222], [0.104, 7.619, 13.224], [1.53, 11.62, 13.25], [2.858, 3.733, 13.26], [5.668, 11.552, 13.324], [7.768, 1.239, 14.467], [6.329, 7.588, 14.485], [4.982, 5.144, 14.537], [7.706, 10.067, 14.518], [7.699, 5.654, 14.516], [2.151, 9.128, 14.543], [2.232, 1.77, 14.514], [2.208, 6.179, 14.538], [4.993, 2.239, 14.551], [4.954, 9.581, 14.535], [0.829, 3.699, 14.535], [3.584, 11.598, 14.556], [4.266, 7.636, 15.777], [7.072, 3.687, 15.773], [1.503, 11.591, 15.754], [0.088, 7.626, 15.755], [2.886, 3.72, 15.787], [5.663, 11.581, 15.788], [3.57, 10.101, 17.016], [6.35, 6.16, 17.017], [0.822, 2.226, 17.0], [0.796, 9.606, 17.014], [3.586, 5.67, 17.004], [6.366, 1.755, 17.014], [6.342, 9.116, 17.008], [0.802, 5.181, 17.014], [3.589, 1.253, 17.033], [2.177, 7.642, 17.007], [4.973, 3.704, 17.03], [7.751, 11.586, 17.006], [0.116, 7.642, 18.259], [2.886, 3.716, 18.277], [5.665, 11.583, 18.254], [4.261, 7.63, 18.266], [7.045, 3.696, 18.288], [1.503, 11.578, 18.255], [7.739, 10.106, 19.502], [2.18, 6.156, 19.507], [4.951, 2.226, 19.535], [4.966, 9.621, 19.496], [7.734, 5.667, 19.509], [2.185, 1.733, 19.528], [2.191, 9.122, 19.493], [4.964, 5.183, 19.505], [7.742, 1.255, 19.523], [6.356, 7.641, 19.5], [0.806, 3.704, 19.528], [3.566, 11.581, 19.501], [4.264, 7.642, 20.717], [7.036, 3.697, 20.769], [1.488, 11.578, 20.771], [0.12, 7.64, 20.735], [2.876, 3.71, 20.745], [5.655, 11.584, 20.751]]}}, {"contact_face": "(110)", "contact_strains_percent": [4.5, 4.1], "area_angstrom2": 73.6, "formula": "Al16As38Cr44In18Nb26", "electron_barrier_eV": 0.58, "hole_barrier_eV": 0.78, "interface_energy_J_per_m2": 0.84, "rough_electron_barriers_at_the_semiconductors_upper_and_lower_faces_from_the_field_in_its_middle_eV": [0.63, 0.53], "depth_of_the_deepest_atom_whose_bonding_differs_from_the_bulks_angstrom": 3.9, "k_mesh": [4, 4, 1], "largest_force_eV_per_angstrom": 0.11, "relaxation_settled": true, "thickest_mixed_layer_angstrom": 1.6, "contact_atoms": 70, "contact_atoms_over_3.6_angstrom_from_the_semiconductors": 44, "structure_from_the_learned_potential": {"lattice_angstrom": [[4.156, 5.901, 0.0], [-8.311, 5.901, 0.0], [4.639, -1.706, 38.049]], "species": ["Cr", "Cr", "Nb", "Nb", "Cr", "Cr", "Nb", "Nb", "Cr", "Cr", "Cr", "Cr", "Nb", "Cr", "Nb", "Nb", "Nb", "Cr", "Cr", "Cr", "As", "As", "Al", "In", "As", "As", "As", "Nb", "As", "In", "In", "As", "Al", "Al", "As", "Al", "As", "As", "As", "As", "In", "In", "In", "Al", "As", "Al", "As", "Al", "As", "As", "As", "As", "In", "In", "In", "Al", "As", "Al", "As", "Al", "As", "As", "As", "As", "In", "In", "In", "Al", "As", "Al", "As", "Al", "As", "As", "As", "As", "In", "In", "In", "Al", "Al", "Al", "As", "As", "As", "In", "Nb", "In", "In", "As", "As", "As", "As", "As", "Cr", "Cr", "Nb", "Cr", "Nb", "Nb", "Nb", "Cr", "Cr", "Cr", "Cr", "Cr", "Nb", "Cr", "Nb", "Nb", "Cr", "Nb", "Cr", "Cr", "Cr", "Cr", "Cr", "Cr", "Nb", "Nb", "Nb", "Nb", "Cr", "Cr", "Cr", "Cr", "Cr", "Cr", "Cr", "Cr", "Nb", "Nb", "Nb", "Nb", "Cr", "Cr", "Cr", "Cr", "Cr", "Cr", "Cr", "Cr"], "cartesian_positions_angstrom": [[-4.971, 5.201, -14.672], [-2.882, 3.729, -14.622], [-4.451, 8.166, -14.625], [-1.33, 8.15, -14.623], [-7.089, 6.714, -14.605], [-0.796, 2.261, -14.554], [2.781, 5.179, -14.556], [-0.293, 5.223, -14.556], [-2.904, 10.358, -13.641], [1.261, 7.415, -13.576], [-2.891, 5.93, -13.451], [1.292, 3.068, -13.301], [-5.524, 6.673, -12.375], [-2.861, 8.125, -12.329], [-4.439, 3.77, -12.273], [-1.319, 3.725, -12.243], [-0.388, 0.636, -12.248], [-0.902, 6.715, -12.244], [-4.998, 9.534, -12.225], [1.1, 5.19, -12.061], [-2.636, 10.499, -11.283], [1.201, 7.668, -11.236], [-3.057, 5.767, -10.962], [1.07, 2.579, -10.571], [-4.301, 7.891, -10.35], [2.684, 4.988, -10.265], [-0.553, 5.454, -10.051], [-1.57, 8.162, -10.043], [-4.14, 4.255, -9.162], [-1.782, 3.001, -9.122], [-3.381, 9.957, -8.617], [-6.202, 7.506, -7.497], [-0.079, 5.982, -7.3], [-4.233, 5.947, -7.276], [-2.113, 7.336, -7.413], [-8.128, 6.087, -7.032], [2.144, 7.146, -7.232], [-4.156, 4.554, -5.194], [-4.156, 10.455, -5.194], [0.0, 4.554, -5.194], [-2.078, 8.852, -5.194], [2.078, 2.951, -5.194], [-2.078, 2.951, -5.194], [-4.156, 5.901, -3.117], [-2.078, 7.249, -3.117], [4.156, 5.901, -3.117], [-6.233, 7.249, -3.117], [0.0, 5.901, -3.117], [2.078, 7.249, -3.117], [-4.156, 4.554, -1.039], [-4.156, 10.455, -1.039], [0.0, 4.554, -1.039], [-2.078, 8.852, -1.039], [2.078, 2.951, -1.039], [-2.078, 2.951, -1.039], [-4.156, 5.901, 1.039], [-2.078, 7.249, 1.039], [4.156, 5.901, 1.039], [-6.233, 7.249, 1.039], [0.0, 5.901, 1.039], [2.078, 7.249, 1.039], [-4.156, 4.554, 3.117], [-4.156, 10.455, 3.117], [0.0, 4.554, 3.117], [-2.078, 8.852, 3.117], [-6.233, 8.852, 3.117], [-2.078, 2.951, 3.117], [-4.156, 5.901, 5.194], [-2.078, 7.249, 5.194], [4.156, 5.901, 5.194], [-6.233, 7.249, 5.194], [0.0, 5.901, 5.194], [2.078, 7.249, 5.194], [-0.052, 4.418, 7.17], [-4.162, 10.519, 7.266], [-4.094, 4.551, 7.318], [-2.065, 8.918, 7.233], [-6.194, 8.866, 7.279], [-2.125, 2.788, 7.402], [-0.041, 5.785, 9.159], [-4.086, 5.932, 9.377], [-4.175, 11.778, 9.396], [-2.004, 7.335, 9.335], [-6.205, 7.26, 9.387], [1.926, 7.216, 9.619], [-2.91, 9.811, 10.926], [-0.31, 8.133, 11.336], [-0.759, 4.748, 11.529], [-5.295, 8.101, 11.693], [-3.871, 4.819, 11.71], [-2.221, 7.346, 12.882], [-2.365, 2.398, 12.92], [1.791, 4.417, 12.966], [-6.851, 5.744, 13.041], [-4.415, 6.313, 13.81], [-2.414, 4.934, 13.853], [-0.82, 9.461, 13.904], [-0.364, 3.459, 14.004], [0.131, 6.438, 14.023], [-3.98, 9.355, 14.056], [3.26, 6.412, 14.163], [-6.718, 8.008, 14.173], [-2.429, 7.157, 15.253], [-2.455, 2.783, 15.307], [1.725, 4.223, 15.356], [-6.556, 5.678, 15.381], [-3.978, 4.982, 16.33], [-0.359, 7.926, 16.348], [-5.021, 7.894, 16.361], [-0.874, 4.951, 16.36], [-2.417, 9.382, 16.369], [0.178, 2.011, 16.426], [1.716, 6.439, 16.428], [-4.497, 10.848, 16.44], [-2.438, 2.757, 17.592], [-6.569, 5.7, 17.623], [1.725, 4.218, 17.63], [-2.422, 7.18, 17.557], [-3.967, 9.388, 18.749], [0.166, 6.458, 18.735], [3.277, 6.424, 18.768], [-0.876, 9.378, 18.736], [-0.356, 3.502, 18.745], [-4.486, 6.432, 18.741], [-2.441, 4.975, 18.727], [-6.56, 7.914, 18.756], [-2.429, 7.176, 19.921], [1.73, 4.225, 19.929], [-2.434, 2.759, 19.906], [-6.574, 5.696, 19.932], [0.189, 2.034, 21.076], [-3.974, 4.989, 21.113], [-0.886, 4.964, 21.079], [-5.014, 7.904, 21.107], [-0.375, 7.919, 21.091], [-4.503, 10.845, 21.099], [-2.421, 9.372, 21.11], [1.722, 6.429, 21.079], [-6.574, 5.695, 22.236], [-2.441, 2.744, 22.2], [-2.439, 7.174, 22.322], [1.732, 4.22, 22.258]]}, "structure_relaxed_in_r2scan": {"lattice_angstrom": [[4.156, 5.901, 0.0], [-8.311, 5.901, 0.0], [4.621, -1.622, 38.043]], "species": ["Cr", "Cr", "Nb", "Nb", "Cr", "Cr", "Nb", "Nb", "Cr", "Cr", "Cr", "Cr", "Nb", "Cr", "Nb", "Nb", "Nb", "Cr", "Cr", "Cr", "As", "As", "Al", "In", "As", "As", "As", "Nb", "As", "In", "In", "As", "Al", "Al", "As", "Al", "As", "As", "As", "As", "In", "In", "In", "Al", "As", "Al", "As", "Al", "As", "As", "As", "As", "In", "In", "In", "Al", "As", "Al", "As", "Al", "As", "As", "As", "As", "In", "In", "In", "Al", "As", "Al", "As", "Al", "As", "As", "As", "As", "In", "In", "In", "Al", "Al", "Al", "As", "As", "As", "In", "Nb", "In", "In", "As", "As", "As", "As", "As", "Cr", "Cr", "Nb", "Cr", "Nb", "Nb", "Nb", "Cr", "Cr", "Cr", "Cr", "Cr", "Nb", "Cr", "Nb", "Nb", "Cr", "Nb", "Cr", "Cr", "Cr", "Cr", "Cr", "Cr", "Nb", "Nb", "Nb", "Nb", "Cr", "Cr", "Cr", "Cr", "Cr", "Cr", "Cr", "Cr", "Nb", "Nb", "Nb", "Nb", "Cr", "Cr", "Cr", "Cr", "Cr", "Cr", "Cr", "Cr"], "cartesian_positions_angstrom": [[-4.954, 5.124, -14.651], [-2.857, 3.639, -14.593], [-4.4, 8.051, -14.659], [-1.276, 8.049, -14.653], [-7.072, 6.611, -14.615], [-0.785, 2.166, -14.576], [2.816, 5.06, -14.594], [-0.269, 5.126, -14.593], [-2.928, 10.284, -13.636], [1.279, 7.318, -13.559], [-2.877, 5.879, -13.476], [1.354, 3.061, -13.368], [-5.528, 6.606, -12.411], [-2.879, 8.085, -12.315], [-4.469, 3.708, -12.373], [-1.349, 3.643, -12.288], [-0.357, 0.602, -12.362], [-0.946, 6.621, -12.313], [-4.995, 9.462, -12.201], [1.104, 5.13, -12.105], [-2.596, 10.433, -11.254], [1.068, 7.66, -11.192], [-3.076, 5.696, -10.953], [1.054, 2.49, -10.584], [-4.31, 7.832, -10.354], [2.707, 5.045, -10.302], [-0.516, 5.352, -10.104], [-1.511, 8.073, -10.103], [-4.126, 4.256, -9.125], [-1.768, 2.99, -9.137], [-3.272, 9.868, -8.592], [-6.216, 7.528, -7.505], [-0.057, 5.992, -7.299], [-4.248, 5.96, -7.287], [-2.115, 7.333, -7.412], [-8.098, 6.036, -7.082], [2.168, 7.13, -7.236], [-4.156, 4.554, -5.194], [-4.156, 10.455, -5.194], [0.0, 4.554, -5.194], [-2.078, 8.852, -5.194], [2.078, 2.951, -5.194], [-2.078, 2.951, -5.194], [-4.156, 5.901, -3.117], [-2.078, 7.249, -3.117], [4.156, 5.901, -3.117], [-6.233, 7.249, -3.117], [0.0, 5.901, -3.117], [2.078, 7.249, -3.117], [-4.156, 4.554, -1.039], [-4.156, 10.455, -1.039], [0.0, 4.554, -1.039], [-2.078, 8.852, -1.039], [2.078, 2.951, -1.039], [-2.078, 2.951, -1.039], [-4.156, 5.901, 1.039], [-2.078, 7.249, 1.039], [4.156, 5.901, 1.039], [-6.233, 7.249, 1.039], [0.0, 5.901, 1.039], [2.078, 7.249, 1.039], [-4.156, 4.554, 3.117], [-4.156, 10.455, 3.117], [0.0, 4.554, 3.117], [-2.078, 8.852, 3.117], [-6.233, 8.852, 3.117], [-2.078, 2.951, 3.117], [-4.156, 5.901, 5.194], [-2.078, 7.249, 5.194], [4.156, 5.901, 5.194], [-6.233, 7.249, 5.194], [0.0, 5.901, 5.194], [2.078, 7.249, 5.194], [-0.056, 4.404, 7.156], [-4.165, 10.529, 7.261], [-4.103, 4.551, 7.3], [-2.08, 8.923, 7.232], [-6.187, 8.87, 7.28], [-2.134, 2.786, 7.407], [-0.044, 5.806, 9.14], [-4.105, 5.958, 9.348], [-4.163, 11.783, 9.408], [-2.02, 7.341, 9.322], [-6.221, 7.293, 9.401], [1.933, 7.206, 9.621], [-2.85, 9.815, 10.948], [-0.266, 8.092, 11.387], [-0.791, 4.802, 11.544], [-5.259, 8.103, 11.709], [-3.883, 4.776, 11.649], [-2.2, 7.35, 12.911], [-2.332, 2.375, 12.927], [1.811, 4.399, 12.922], [-6.88, 5.797, 13.027], [-4.396, 6.305, 13.753], [-2.428, 4.966, 13.831], [-0.805, 9.489, 13.913], [-0.447, 3.634, 14.102], [0.122, 6.44, 14.057], [-3.918, 9.367, 14.103], [3.248, 6.406, 14.221], [-6.525, 7.998, 14.339], [-2.452, 7.133, 15.288], [-2.52, 2.773, 15.341], [1.696, 4.174, 15.311], [-6.514, 5.644, 15.386], [-3.956, 4.956, 16.321], [-0.35, 7.898, 16.321], [-5.022, 7.845, 16.346], [-0.886, 4.875, 16.347], [-2.428, 9.384, 16.366], [0.21, 1.959, 16.413], [1.722, 6.376, 16.41], [-4.52, 10.813, 16.435], [-2.444, 2.738, 17.57], [-6.565, 5.685, 17.61], [1.708, 4.17, 17.628], [-2.413, 7.162, 17.533], [-3.993, 9.364, 18.752], [0.147, 6.427, 18.715], [3.261, 6.41, 18.751], [-0.895, 9.361, 18.71], [-0.373, 3.478, 18.756], [-4.489, 6.406, 18.769], [-2.462, 4.952, 18.757], [-6.565, 7.895, 18.742], [-2.444, 7.154, 19.906], [1.711, 4.199, 19.927], [-2.439, 2.748, 19.888], [-6.576, 5.687, 19.927], [0.187, 2.03, 21.084], [-3.989, 4.965, 21.116], [-0.891, 4.946, 21.087], [-5.026, 7.885, 21.124], [-0.386, 7.908, 21.049], [-4.501, 10.831, 21.062], [-2.418, 9.356, 21.068], [1.708, 6.424, 21.044], [-6.581, 5.678, 22.233], [-2.432, 2.728, 22.189], [-2.433, 7.162, 22.324], [1.744, 4.224, 22.24]]}}, {"contact_face": "(111)", "contact_strains_percent": [-1.8, -3.4], "area_angstrom2": 98.1, "formula": "Al27As53Cr64In24Nb39", "electron_barrier_eV": 0.51, "hole_barrier_eV": 0.85, "interface_energy_J_per_m2": 1.03, "rough_electron_barriers_at_the_semiconductors_upper_and_lower_faces_from_the_field_in_its_middle_eV": [0.32, 0.7], "k_mesh": [4, 2, 1], "largest_force_eV_per_angstrom": 0.114, "relaxation_settled": true, "thickest_mixed_layer_angstrom": 2.0, "contact_atoms": 103, "contact_atoms_over_3.6_angstrom_from_the_semiconductors": 67, "structure_from_the_learned_potential": {"lattice_angstrom": [[-8.311, 0.0, 0.0], [-4.156, -11.803, 0.0], [1.467, 4.28, 41.036]], "species": ["Cr", "Cr", "Cr", "Cr", "Cr", "Cr", "Cr", "Cr", "Cr", "Cr", "Cr", "Cr", "Cr", "Cr", "Cr", "Nb", "Nb", "Nb", "Nb", "Nb", "Cr", "Cr", "Cr", "Cr", "As", "Al", "Nb", "Nb", "Nb", "Nb", "As", "As", "As", "As", "Al", "Al", "As", "As", "In", "In", "In", "As", "In", "Al", "Al", "Al", "As", "Al", "As", "As", "As", "As", "As", "As", "As", "In", "In", "In", "In", "Al", "As", "Al", "As", "Al", "As", "Al", "As", "As", "As", "As", "As", "In", "In", "In", "In", "Al", "As", "Al", "As", "Al", "As", "Al", "As", "As", "As", "As", "As", "In", "In", "In", "In", "Al", "As", "Al", "As", "Al", "As", "Al", "As", "As", "As", "As", "As", "In", "In", "In", "In", "Al", "Al", "Al", "As", "Al", "As", "As", "As", "In", "In", "As", "As", "As", "In", "In", "As", "Al", "Al", "Nb", "Al", "As", "As", "As", "As", "As", "Nb", "Nb", "Nb", "Nb", "Cr", "Al", "Cr", "Cr", "Cr", "Cr", "Nb", "Nb", "Nb", "Nb", "Nb", "Cr", "Cr", "Cr", "Cr", "Cr", "Cr", "Cr", "Cr", "Cr", "Cr", "Cr", "Cr", "Cr", "Cr", "Cr", "Nb", "Nb", "Nb", "Nb", "Nb", "Cr", "Cr", "Cr", "Cr", "Cr", "Nb", "Nb", "Nb", "Nb", "Nb", "Cr", "Cr", "Cr", "Cr", "Cr", "Cr", "Cr", "Cr", "Cr", "Cr", "Cr", "Cr", "Cr", "Cr", "Cr", "Nb", "Nb", "Nb", "Nb", "Nb", "Cr", "Cr", "Cr", "Cr", "Cr", "Nb", "Nb", "Nb", "Nb", "Nb"], "cartesian_positions_angstrom": [[-3.842, -8.676, -15.048], [-3.889, -6.332, -15.038], [-10.066, -5.14, -15.034], [-10.03, -9.875, -15.019], [-5.954, -7.502, -14.995], [-7.996, -3.942, -15.015], [-8.02, -6.327, -14.999], [-3.815, -1.62, -15.044], [-3.844, -3.965, -15.02], [-5.916, -2.776, -15.016], [-7.964, -11.035, -15.015], [-12.116, -11.048, -14.991], [-7.991, -8.68, -14.996], [-1.716, -0.408, -15.006], [-7.957, -1.564, -14.996], [-10.116, -7.524, -13.534], [-5.869, -9.834, -13.539], [-5.99, -5.149, -13.491], [-1.705, -2.768, -13.507], [-5.83, -0.413, -13.473], [-3.192, -5.315, -13.051], [-11.493, -9.762, -13.0], [-3.055, -0.574, -13.029], [-7.224, -7.412, -12.855], [-7.266, -2.723, -12.855], [-8.783, -5.238, -12.742], [-4.548, -7.524, -12.446], [-8.59, -9.788, -12.472], [-4.512, -2.828, -12.52], [-0.361, -0.441, -12.308], [-2.337, -4.04, -11.248], [-8.821, -7.394, -11.057], [-6.472, -10.857, -11.179], [-10.708, -11.023, -11.142], [-4.722, -5.158, -10.956], [-4.386, -0.464, -10.936], [-4.49, -7.204, -9.519], [-8.222, -1.341, -9.537], [-6.189, -3.09, -9.505], [-10.651, -8.802, -9.628], [-7.009, -8.074, -8.839], [-4.186, -1.521, -8.805], [-1.921, -2.823, -8.956], [-8.176, -6.034, -7.258], [-8.296, 0.018, -7.394], [-4.164, -5.943, -7.298], [-6.218, -4.563, -7.304], [-4.157, 0.196, -7.124], [-6.236, -10.324, -7.412], [-10.42, -10.297, -7.385], [-1.996, -4.746, -7.235], [-8.311, -7.249, -5.194], [-4.156, -7.249, -5.194], [-4.156, -1.348, -5.194], [-8.311, -1.348, -5.194], [-10.389, -8.852, -5.194], [-6.233, -8.852, -5.194], [-6.233, -2.951, -5.194], [-2.078, -2.951, -5.194], [-8.311, -5.901, -3.117], [-10.389, -10.455, -3.117], [-4.156, -5.901, -3.117], [-6.233, -10.455, -3.117], [-4.156, 0.0, -3.117], [-6.233, -4.554, -3.117], [0.0, 0.0, -3.117], [-2.078, -4.554, -3.117], [-8.311, -7.249, -1.039], [-4.156, -7.249, -1.039], [-4.156, -1.348, -1.039], [-8.311, -1.348, -1.039], [-10.389, -8.852, -1.039], [-6.233, -8.852, -1.039], [-6.233, -2.951, -1.039], [-2.078, -2.951, -1.039], [-8.311, -5.901, 1.039], [-10.389, -10.455, 1.039], [-4.156, -5.901, 1.039], [-6.233, -10.455, 1.039], [-4.156, 0.0, 1.039], [-6.233, -4.554, 1.039], [0.0, 0.0, 1.039], [-2.078, -4.554, 1.039], [-8.311, -7.249, 3.117], [-4.156, -7.249, 3.117], [-4.156, -1.348, 3.117], [-8.311, -1.348, 3.117], [-10.389, -8.852, 3.117], [-6.233, -8.852, 3.117], [-6.233, -2.951, 3.117], [-2.078, -2.951, 3.117], [-8.311, -5.901, 5.194], [-10.389, -10.455, 5.194], [-4.156, -5.901, 5.194], [-6.233, -10.455, 5.194], [-4.156, 0.0, 5.194], [-6.233, -4.554, 5.194], [0.0, 0.0, 5.194], [-2.078, -4.554, 5.194], [-4.152, -7.301, 7.26], [-8.304, -7.267, 7.274], [-4.165, -1.332, 7.276], [-8.322, -1.326, 7.278], [-6.239, -2.92, 7.248], [-2.096, -2.919, 7.246], [-6.239, -8.883, 7.277], [-10.372, -8.898, 7.301], [-4.2, -5.862, 9.242], [-8.304, -5.804, 9.25], [-8.322, -0.02, 9.374], [-2.116, -4.579, 9.289], [-4.131, -0.12, 9.42], [-6.214, -4.489, 9.352], [-6.271, -10.499, 9.396], [-10.353, -10.534, 9.42], [-6.395, -8.676, 11.242], [-10.384, -8.686, 11.246], [-4.23, -7.229, 11.29], [-8.317, -1.55, 11.308], [-8.39, -6.987, 11.372], [-2.122, -3.112, 11.434], [-6.092, -2.932, 11.492], [-4.001, -1.319, 11.58], [-8.517, -5.782, 13.601], [-8.552, -0.841, 13.628], [-2.967, 0.111, 13.718], [-4.332, -7.606, 13.72], [-6.485, -4.294, 13.793], [-2.469, -4.352, 13.835], [-6.122, -0.059, 13.929], [-10.562, -9.018, 13.912], [-6.558, -9.197, 13.927], [-4.41, -10.305, 15.232], [-8.66, -3.24, 15.289], [-4.507, -5.414, 15.337], [-8.565, -8.017, 15.385], [-1.722, -0.89, 15.622], [-4.436, -0.904, 15.697], [-9.984, -5.719, 15.7], [-5.787, -7.818, 15.772], [-9.859, -10.361, 15.791], [-5.888, -3.101, 15.8], [-7.265, -5.596, 16.252], [-7.191, -0.889, 16.275], [-3.077, -3.171, 16.27], [-3.076, -7.891, 16.279], [-7.212, -10.368, 16.32], [-5.108, -11.487, 17.781], [-0.983, -2.031, 17.791], [-9.318, -4.398, 17.783], [-11.372, -10.298, 17.8], [-5.117, -9.127, 17.794], [-3.061, -5.556, 17.802], [-7.241, -3.228, 17.825], [-9.298, -6.753, 17.822], [-5.141, -6.742, 17.823], [-7.2, -7.941, 17.835], [-5.149, -4.386, 17.846], [-2.998, -0.858, 17.866], [-9.296, -9.117, 17.855], [-9.279, -11.485, 17.875], [-5.128, -2.033, 17.886], [-7.226, -0.856, 19.339], [-7.198, -10.296, 19.344], [-3.062, -7.936, 19.332], [-7.227, -5.576, 19.319], [-3.056, -3.222, 19.339], [-4.449, -5.583, 19.868], [-8.598, -3.219, 19.864], [-4.455, -0.859, 19.904], [-4.438, -10.293, 19.871], [-8.601, -7.937, 19.871], [-5.835, -3.225, 20.407], [-1.668, -0.856, 20.394], [-9.987, -10.295, 20.403], [-5.825, -7.937, 20.385], [-9.985, -5.576, 20.379], [-3.752, -4.395, 21.922], [-7.916, -2.042, 21.916], [-7.91, -11.477, 21.93], [-3.747, -9.109, 21.923], [-7.91, -6.764, 21.908], [-5.832, -5.578, 21.918], [-1.674, -3.219, 21.912], [-5.842, -0.857, 21.935], [-5.821, -10.295, 21.917], [-9.987, -7.936, 21.926], [-3.751, -6.751, 21.913], [-7.91, -4.403, 21.917], [-3.754, -2.042, 21.934], [-12.066, -11.474, 21.918], [-7.904, -9.119, 21.923], [-5.845, -3.217, 23.465], [-1.682, -0.855, 23.445], [-9.99, -10.294, 23.458], [-5.824, -7.934, 23.442], [-9.985, -5.583, 23.442], [-3.06, -7.923, 23.975], [-7.216, -5.588, 23.952], [-3.067, -3.216, 23.98], [-7.232, -0.859, 23.956], [-7.204, -10.296, 23.962], [-4.442, -5.574, 24.484], [-8.606, -3.229, 24.488], [-4.472, -0.855, 24.513], [-4.434, -10.293, 24.495], [-8.586, -7.939, 24.504]]}, "structure_relaxed_in_r2scan": {"lattice_angstrom": [[-8.311, 0.0, 0.0], [-4.156, -11.803, 0.0], [1.476, 4.307, 41.051]], "species": ["Cr", "Cr", "Cr", "Cr", "Cr", "Cr", "Cr", "Cr", "Cr", "Cr", "Cr", "Cr", "Cr", "Cr", "Cr", "Nb", "Nb", "Nb", "Nb", "Nb", "Cr", "Cr", "Cr", "Cr", "As", "Al", "Nb", "Nb", "Nb", "Nb", "As", "As", "As", "As", "Al", "Al", "As", "As", "In", "In", "In", "As", "In", "Al", "Al", "Al", "As", "Al", "As", "As", "As", "As", "As", "As", "As", "In", "In", "In", "In", "Al", "As", "Al", "As", "Al", "As", "Al", "As", "As", "As", "As", "As", "In", "In", "In", "In", "Al", "As", "Al", "As", "Al", "As", "Al", "As", "As", "As", "As", "As", "In", "In", "In", "In", "Al", "As", "Al", "As", "Al", "As", "Al", "As", "As", "As", "As", "As", "In", "In", "In", "In", "Al", "Al", "Al", "As", "Al", "As", "As", "As", "In", "In", "As", "As", "As", "In", "In", "As", "Al", "Al", "Nb", "Al", "As", "As", "As", "As", "As", "Nb", "Nb", "Nb", "Nb", "Cr", "Al", "Cr", "Cr", "Cr", "Cr", "Nb", "Nb", "Nb", "Nb", "Nb", "Cr", "Cr", "Cr", "Cr", "Cr", "Cr", "Cr", "Cr", "Cr", "Cr", "Cr", "Cr", "Cr", "Cr", "Cr", "Nb", "Nb", "Nb", "Nb", "Nb", "Cr", "Cr", "Cr", "Cr", "Cr", "Nb", "Nb", "Nb", "Nb", "Nb", "Cr", "Cr", "Cr", "Cr", "Cr", "Cr", "Cr", "Cr", "Cr", "Cr", "Cr", "Cr", "Cr", "Cr", "Cr", "Nb", "Nb", "Nb", "Nb", "Nb", "Cr", "Cr", "Cr", "Cr", "Cr", "Nb", "Nb", "Nb", "Nb", "Nb"], "cartesian_positions_angstrom": [[-3.806, -8.739, -14.997], [-3.864, -6.362, -14.988], [-10.079, -5.161, -15.01], [-10.027, -9.892, -14.987], [-5.945, -7.52, -14.972], [-8.004, -3.964, -15.018], [-8.051, -6.348, -15.008], [-3.809, -1.622, -15.055], [-3.821, -3.98, -15.012], [-5.892, -2.791, -15.018], [-7.981, -11.037, -15.014], [-12.116, -11.071, -14.975], [-7.979, -8.699, -14.989], [-1.723, -0.415, -14.998], [-7.946, -1.573, -14.979], [-10.081, -7.563, -13.492], [-5.841, -9.833, -13.555], [-5.977, -5.151, -13.558], [-1.709, -2.782, -13.509], [-5.826, -0.444, -13.484], [-3.2, -5.407, -13.005], [-11.47, -9.755, -12.884], [-2.98, -0.544, -13.042], [-7.158, -7.391, -12.889], [-7.252, -2.753, -12.843], [-8.741, -5.236, -12.688], [-4.538, -7.556, -12.37], [-8.576, -9.809, -12.518], [-4.506, -2.868, -12.569], [-0.371, -0.476, -12.316], [-2.386, -4.048, -11.248], [-8.654, -7.355, -11.021], [-6.414, -10.786, -11.162], [-10.625, -11.181, -11.12], [-4.871, -5.131, -10.949], [-4.267, -0.494, -10.933], [-4.551, -7.112, -9.48], [-8.225, -1.358, -9.537], [-6.153, -3.07, -9.513], [-10.792, -8.726, -10.071], [-7.013, -8.08, -8.758], [-4.17, -1.501, -8.785], [-1.932, -2.823, -8.95], [-8.164, -6.022, -7.253], [-8.265, 0.062, -7.412], [-4.155, -5.907, -7.275], [-6.214, -4.54, -7.288], [-4.227, 0.243, -7.14], [-6.254, -10.331, -7.399], [-10.447, -10.17, -7.518], [-1.98, -4.739, -7.221], [-8.311, -7.249, -5.194], [-4.156, -7.249, -5.194], [-4.156, -1.348, -5.194], [-8.311, -1.348, -5.194], [-10.389, -8.852, -5.194], [-6.233, -8.852, -5.194], [-6.233, -2.951, -5.194], [-2.078, -2.951, -5.194], [-8.311, -5.901, -3.117], [-10.389, -10.455, -3.117], [-4.156, -5.901, -3.117], [-6.233, -10.455, -3.117], [-4.156, 0.0, -3.117], [-6.233, -4.554, -3.117], [0.0, 0.0, -3.117], [-2.078, -4.554, -3.117], [-8.311, -7.249, -1.039], [-4.156, -7.249, -1.039], [-4.156, -1.348, -1.039], [-8.311, -1.348, -1.039], [-10.389, -8.852, -1.039], [-6.233, -8.852, -1.039], [-6.233, -2.951, -1.039], [-2.078, -2.951, -1.039], [-8.311, -5.901, 1.039], [-10.389, -10.455, 1.039], [-4.156, -5.901, 1.039], [-6.233, -10.455, 1.039], [-4.156, 0.0, 1.039], [-6.233, -4.554, 1.039], [0.0, 0.0, 1.039], [-2.078, -4.554, 1.039], [-8.311, -7.249, 3.117], [-4.156, -7.249, 3.117], [-4.156, -1.348, 3.117], [-8.311, -1.348, 3.117], [-10.389, -8.852, 3.117], [-6.233, -8.852, 3.117], [-6.233, -2.951, 3.117], [-2.078, -2.951, 3.117], [-8.311, -5.901, 5.194], [-10.389, -10.455, 5.194], [-4.156, -5.901, 5.194], [-6.233, -10.455, 5.194], [-4.156, 0.0, 5.194], [-6.233, -4.554, 5.194], [0.0, 0.0, 5.194], [-2.078, -4.554, 5.194], [-4.148, -7.298, 7.249], [-8.3, -7.274, 7.262], [-4.162, -1.343, 7.265], [-8.316, -1.332, 7.274], [-6.236, -2.934, 7.262], [-2.088, -2.926, 7.253], [-6.23, -8.88, 7.276], [-10.371, -8.898, 7.309], [-4.201, -5.874, 9.249], [-8.301, -5.823, 9.254], [-8.305, -0.04, 9.387], [-2.11, -4.592, 9.274], [-4.106, -0.119, 9.408], [-6.217, -4.494, 9.363], [-6.245, -10.498, 9.376], [-10.339, -10.548, 9.406], [-6.39, -8.687, 11.234], [-10.372, -8.743, 11.272], [-4.208, -7.259, 11.278], [-8.299, -1.56, 11.318], [-8.403, -7.008, 11.374], [-2.086, -3.135, 11.427], [-6.065, -2.937, 11.51], [-3.966, -1.335, 11.551], [-8.531, -5.765, 13.576], [-8.57, -0.827, 13.636], [-3.04, 0.132, 13.729], [-4.301, -7.568, 13.711], [-6.498, -4.324, 13.765], [-2.496, -4.334, 13.829], [-6.077, -0.204, 13.959], [-10.61, -9.064, 13.923], [-6.581, -9.209, 13.898], [-4.435, -10.287, 15.309], [-8.68, -3.233, 15.36], [-4.531, -5.412, 15.374], [-8.589, -7.998, 15.422], [-1.756, -0.867, 15.626], [-4.424, -0.906, 15.72], [-10.013, -5.752, 15.653], [-5.832, -7.808, 15.721], [-9.851, -10.384, 15.783], [-5.969, -3.055, 15.772], [-7.277, -5.563, 16.298], [-7.199, -0.855, 16.333], [-3.071, -3.188, 16.307], [-3.077, -7.887, 16.304], [-7.225, -10.34, 16.334], [-5.12, -11.478, 17.804], [-0.981, -2.038, 17.795], [-9.315, -4.4, 17.796], [-11.386, -10.276, 17.831], [-5.133, -9.107, 17.81], [-3.067, -5.554, 17.799], [-7.223, -3.214, 17.812], [-9.302, -6.731, 17.822], [-5.149, -6.74, 17.81], [-7.202, -7.923, 17.826], [-5.145, -4.381, 17.831], [-2.998, -0.837, 17.872], [-9.295, -9.107, 17.853], [-9.301, -11.452, 17.881], [-5.131, -2.027, 17.89], [-7.214, -0.852, 19.389], [-7.201, -10.289, 19.375], [-3.06, -7.915, 19.368], [-7.222, -5.562, 19.368], [-3.051, -3.216, 19.38], [-4.45, -5.57, 19.876], [-8.578, -3.204, 19.868], [-4.449, -0.856, 19.908], [-4.43, -10.285, 19.885], [-8.604, -7.925, 19.879], [-5.825, -3.221, 20.412], [-1.66, -0.854, 20.391], [-9.99, -10.282, 20.422], [-5.825, -7.931, 20.375], [-9.982, -5.563, 20.385], [-3.746, -4.385, 21.95], [-7.913, -2.039, 21.945], [-7.898, -11.47, 21.937], [-3.743, -9.096, 21.942], [-7.909, -6.758, 21.924], [-5.83, -5.57, 21.931], [-1.67, -3.216, 21.943], [-5.838, -0.846, 21.947], [-5.811, -10.292, 21.937], [-9.985, -7.926, 21.941], [-3.747, -6.735, 21.927], [-7.912, -4.393, 21.934], [-3.747, -2.035, 21.95], [-12.066, -11.469, 21.942], [-7.896, -9.113, 21.935], [-5.85, -3.217, 23.491], [-1.677, -0.854, 23.486], [-9.976, -10.278, 23.498], [-5.813, -7.918, 23.465], [-9.972, -5.582, 23.48], [-3.055, -7.911, 24.003], [-7.206, -5.586, 23.973], [-3.067, -3.204, 24.032], [-7.218, -0.849, 23.98], [-7.193, -10.287, 23.981], [-4.428, -5.556, 24.475], [-8.61, -3.23, 24.505], [-4.468, -0.852, 24.5], [-4.414, -10.282, 24.507], [-8.584, -7.938, 24.511]]}}], "notes_on_the_results": {"notes": ["in cells 1 and 2 the two interfaces together are rich in the semiconductor's anions, as the search could choose among a face's endings and add atoms; a real contact with fewer to draw on could have another barrier", "in all of its cells the two crystals have mixed, so the interface isn't abrupt: the barrier there is that of the mixed layer found, and not of the contact's own crystal and face, and the interface energy includes the heat of that reaction, as far as this thin cell and short search let it go", "the search could add or remove atoms at the chemical potentials given, as if from a reservoir, and the interface energy includes what that gained; had the two crystals been their only source, with pure elements left over or the alloy's proportions shifted, the same cells would give 1.10 J/m², or less if those elements reacted in turn"]}, "run_times": ["structure search with the learned potential PET-MAD, 3 runs (142 to 207 atoms): 1,030 to 1,556 s each on 16 vCPUs (AMD EPYC).", "r²SCAN relaxation in our DFT code, 2 runs (142 to 193 atoms): 439 to 487 s each on 16 vCPUs (AMD EPYC).", "r²SCAN single point in our DFT code (193 atoms): 711 s on 60 vCPUs (Intel Xeon).", "r²SCAN single point in our DFT code (142 atoms): 329 s on 16 vCPUs (AMD EPYC).", "r²SCAN relaxation in our DFT code (207 atoms): 207 s on 60 vCPUs (AMD EPYC).", "r²SCAN single point in our DFT code (207 atoms): 155 s on 60 vCPUs (AMD EPYC)."]}